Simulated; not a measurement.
{"material": "amorphous Ti₀.₆Si₀.₄O₁.₄₅N₀.₃₆ on InP", "family": "amorphous insulators on silicon, germanium and other cubic channels", "design": {"channel": "InP", "host": "Ti", "guest": "Si", "share": 0.4, "nitrogen": 0.2}, "what": "one periodic stack of amorphous Ti₀.₆Si₀.₄O₁.₄₅N₀.₃₆ and InP(001), with two interfaces", "formula": "In48Ti33N22O89P40Si22", "method": "A stack is periodic, with two abrupt interfaces on InP(001), and has no native oxide, interlayer, hydrogen or fixed charge. Both of the channel's faces end in In. The insulator has just enough extra anions to take the electrons of the faces' cut bonds. The insulator was melted and quenched between the faces by the learned potential PET-MAD, with every mass set to 25 u, under restraints that keep the channel whole, its back bonds free of anions, the anions apart and the film unpolarised. Then r²SCAN relaxed it for up to about eight steps at one k-point, with the channel's inner planes held, and lined up the two sides by the potentials at their atoms. The insulator's edges are medians over 6 cells of the glass alone, which PET-MAD quenched and r²SCAN relaxed. They are from PBE0 with 1/ε∞ of exact exchange, in one snapshot of PET-MAD's zero-point and 300 K vibrations. The channel's edges are HSE06's at r²SCAN's lattice, with the valence edge raised as spin–orbit coupling raises r²SCAN's. The code is our DFT code, but for the channel's lattice and spin–orbit shift and the glass's ε∞, which are VASP's.", "check_against_measurements": {"summary": "This method failed its check, against internal photoemission from one group on 12 channels and photoemission from seven groups on silicon. Between channels, a change in the insulator's conduction edge over the channel's valence edge was 0.68 eV off (root mean square), where 0.5 was allowed and predicting no change gives 0.70. A change of insulator was 0.69 eV off for electrons, against 0.64, and 0.87 for holes, against 0.92. Without silica, both were about twice as far off as predicting no change. Against internal photoemission, the conduction edges of insulators other than silica lay 0.5 eV too low on silicon, on average, and 0.5 eV too high on germanium. Barriers for holes were 0.7 eV too high on average, and Al₂O₃'s and HfO₂'s on silicon 0.9 to 2.3 eV too high. Nine of the alloy channels weren't compared, SiGe among them. The channel's gap, which the barrier for electrons subtracts, is unchecked, as are the density, the permittivity and the bonds.", "properties": {}}, "caveats": ["The potential feels no long-range field, and it sets where the ions near the interface end up, and so the interface's dipole. Melting eight pairs again in r²SCAN moved their mean barriers by up to 0.7 eV, and the standard errors leave that out.", "A stack has a gap if r²SCAN gives it over 0.3 eV at its one k-point. The others are averaged in, and the mean is unsound if they are the majority.", "By our own rule, a cell is partly crystallised if its cations' strongest Bragg peak is over half a perfect crystal's. Glassy ones have 0.15 to 0.4 of it, and some lie between.", "The hybrid's gaps of these glasses can miss those of real films by about 2 eV either way. Silica's is 9.9 eV against a measured 8.9 (Afanas'ev and Stesmans, 2000)."], "this_stack": {"electron_barrier_ev": 1.634, "hole_barrier_ev": 1.757, "r2scan_gap_at_one_k_point_ev": 1.418}, "mean_of_all_stacks": {"electron_barrier_ev": 1.77, "hole_barrier_ev": 1.621, "percent_with_a_gap": 100.0}, "partly_crystallised": false, "strongest_bragg_peak_of_the_cations": 0.121, "mean_atom_of_the_channel_faces": {"bonds_to_insulator_anions": 2.062, "bonds_to_insulator_cations": 0.125, "bonds_along_the_face": 0.0, "share_with_under_four_bonds": 0.0}, "largest_force_left_ev_angstrom": 0.237, "quench_ps": 13.8, "structure_from_learned_potential": {"lattice_angstrom": [[11.81, 0.0, 0.0], [0.0, 11.81, 0.0], [0.0, 0.0, 33.642]], "sites_fractional": [["In", 0.9776, 0.9647, 0.4417], ["In", 0.2645, 0.288, 0.4352], ["In", 0.9719, 0.4865, 0.4402], ["In", 0.2978, 0.7765, 0.4343], ["In", 0.5046, 0.0203, 0.4335], ["In", 0.783, 0.2631, 0.4323], ["In", 0.5144, 0.5166, 0.4339], ["In", 0.7152, 0.7639, 0.443], ["P", 0.119, 0.3874, 0.3938], ["P", 0.3737, 0.142, 0.3943], ["P", 0.1315, 0.873, 0.3987], ["P", 0.3803, 0.6264, 0.3895], ["P", 0.6305, 0.3736, 0.3958], ["P", 0.8922, 0.1199, 0.3927], ["P", 0.618, 0.8867, 0.3909], ["P", 0.8603, 0.6352, 0.4006], ["In", 0.0066, 0.2533, 0.35], ["In", 0.2498, 0.004, 0.3518], ["In", 0.9976, 0.7461, 0.3535], ["In", 0.2474, 0.5018, 0.3495], ["In", 0.5047, 0.2543, 0.3495], ["In", 0.7558, 0.0046, 0.3506], ["In", 0.5034, 0.7547, 0.348], ["In", 0.7539, 0.506, 0.3517], ["P", 0.125, 0.125, 0.3072], ["P", 0.375, 0.375, 0.3072], ["P", 0.125, 0.625, 0.3072], ["P", 0.375, 0.875, 0.3072], ["P", 0.625, 0.125, 0.3072], ["P", 0.875, 0.375, 0.3072], ["P", 0.625, 0.625, 0.3072], ["P", 0.875, 0.875, 0.3072], ["In", 0.0, 0.0, 0.2633], ["In", 0.25, 0.25, 0.2633], ["In", 0.0, 0.5, 0.2633], ["In", 0.25, 0.75, 0.2633], ["In", 0.5, 0.0, 0.2633], ["In", 0.75, 0.25, 0.2633], ["In", 0.5, 0.5, 0.2633], ["In", 0.75, 0.75, 0.2633], ["P", 0.125, 0.375, 0.2194], ["P", 0.375, 0.125, 0.2194], ["P", 0.125, 0.875, 0.2194], ["P", 0.375, 0.625, 0.2194], ["P", 0.625, 0.375, 0.2194], ["P", 0.875, 0.125, 0.2194], ["P", 0.625, 0.875, 0.2194], ["P", 0.875, 0.625, 0.2194], ["In", 0.0, 0.25, 0.1755], ["In", 0.25, 0.0, 0.1755], ["In", 0.0, 0.75, 0.1755], ["In", 0.25, 0.5, 0.1755], ["In", 0.5, 0.25, 0.1755], ["In", 0.75, 0.0, 0.1755], ["In", 0.5, 0.75, 0.1755], ["In", 0.75, 0.5, 0.1755], ["P", 0.125, 0.125, 0.1316], ["P", 0.375, 0.375, 0.1316], ["P", 0.125, 0.625, 0.1316], ["P", 0.375, 0.875, 0.1316], ["P", 0.625, 0.125, 0.1316], ["P", 0.875, 0.375, 0.1316], ["P", 0.625, 0.625, 0.1316], ["P", 0.875, 0.875, 0.1316], ["In", 0.9979, 0.9992, 0.0874], ["In", 0.2506, 0.2459, 0.0905], ["In", 0.0008, 0.4989, 0.0862], ["In", 0.2579, 0.7443, 0.0866], ["In", 0.5054, 0.9898, 0.0877], ["In", 0.754, 0.2493, 0.0871], ["In", 0.5099, 0.497, 0.0868], ["In", 0.7498, 0.7546, 0.0857], ["P", 0.1132, 0.3494, 0.0463], ["P", 0.377, 0.1232, 0.0484], ["P", 0.129, 0.8733, 0.0465], ["P", 0.3894, 0.6207, 0.041], ["P", 0.6358, 0.3746, 0.041], ["P", 0.8681, 0.1187, 0.0403], ["P", 0.6116, 0.8579, 0.0396], ["P", 0.8881, 0.6374, 0.0415], ["In", 0.0166, 0.2104, 0.9943], ["In", 0.2474, 0.0085, 0.005], ["In", 0.0182, 0.7605, 0.9943], ["In", 0.2734, 0.4547, 0.0148], ["In", 0.4935, 0.248, 0.0025], ["In", 0.6969, 0.0269, 0.0043], ["In", 0.4944, 0.7032, 0.9775], ["In", 0.7632, 0.5089, 1.0], ["Ti", 0.0097, 0.7386, 0.6722], ["O", 0.0467, 0.0863, 0.7043], ["O", 0.8853, 0.7366, 0.7847], ["O", 0.7589, 0.7028, 0.9124], ["Si", 0.9727, 0.438, 0.927], ["N", 0.8105, 0.9194, 0.4558], ["O", 0.7316, 0.678, 0.8322], ["O", 0.7169, 0.7039, 0.6444], ["Ti", 0.1224, 0.955, 0.7026], ["O", 0.5622, 0.8428, 0.9461], ["O", 0.8225, 0.309, 0.55], ["O", 0.4422, 0.8648, 0.7722], ["O", 0.2968, 0.4731, 0.9027], ["Si", 0.362, 0.2263, 0.6601], ["O", 0.5441, 0.0245, 0.6484], ["Ti", 0.5673, 0.9623, 0.7757], ["Ti", 0.3995, 0.9216, 0.5196], ["O", 0.9091, 0.8083, 0.641], ["N", 0.0316, 0.8418, 0.7285], ["O", 0.273, 0.3113, 0.6819], ["O", 0.1719, 0.7651, 0.96], ["Si", 0.7904, 0.7894, 0.6173], ["O", 0.5164, 0.4631, 0.7517], ["O", 0.4097, 0.8833, 0.6912], ["N", 0.327, 0.2263, 0.6092], ["O", 0.0841, 0.6413, 0.6402], ["O", 0.2421, 0.1221, 0.8184], ["O", 0.9522, 0.9327, 0.8769], ["N", 0.3645, 0.348, 0.9775], ["Ti", 0.8682, 0.8076, 0.9006], ["N", 0.0664, 0.5408, 0.9109], ["O", 0.2284, 0.4505, 0.606], ["Ti", 0.9803, 0.5053, 0.7248], ["O", 0.2197, 0.3138, 0.8445], ["O", 0.8796, 0.4925, 0.9557], ["N", 0.4123, 0.0772, 0.5418], ["Ti", 0.6087, 0.1861, 0.9187], ["O", 0.102, 0.5738, 0.4667], ["O", 0.6386, 0.5903, 0.9637], ["O", 0.6584, 0.6143, 0.7229], ["O", 0.4777, 0.5093, 0.5215], ["O", 0.008, 0.2238, 0.519], ["N", 0.6294, 0.1471, 0.5672], ["N", 0.5708, 0.6659, 0.4659], ["Si", 0.8153, 0.3054, 0.763], ["Si", 0.534, 0.1471, 0.5289], ["N", 0.5431, 0.5952, 0.8916], ["Ti", 0.3019, 0.4912, 0.844], ["O", 0.1199, 0.5932, 0.5508], ["O", 0.7199, 0.4829, 0.8936], ["O", 0.7472, 0.8834, 0.8599], ["O", 0.6783, 0.2912, 0.7601], ["O", 0.7502, 0.2414, 0.9145], ["Ti", 0.5446, 0.3492, 0.7863], ["O", 0.1679, 0.5579, 0.9818], ["Si", 0.1682, 0.3472, 0.7106], ["Ti", 0.1552, 0.6568, 0.5042], ["Ti", 0.1957, 0.1738, 0.8683], ["N", 0.8789, 0.3663, 0.4701], ["O", 0.8127, 0.7546, 0.5699], ["O", 0.5837, 0.0773, 0.4881], ["Si", 0.079, 0.6233, 0.87], ["Si", 0.3265, 0.3654, 0.5914], ["O", 0.4443, 0.425, 0.6054], ["O", 0.8738, 0.5262, 0.8234], ["O", 0.2646, 0.7236, 0.5977], ["O", 0.4498, 0.42, 0.8336], ["O", 0.9078, 0.1, 0.9405], ["O", 0.8322, 0.1271, 0.858], ["O", 0.7847, 0.8352, 0.7146], ["Ti", 0.7737, 0.0211, 0.8298], ["O", 0.3597, 0.6891, 0.9321], ["Ti", 0.7647, 0.69, 0.6962], ["O", 0.4407, 0.659, 0.7213], ["N", 0.9441, 0.8533, 0.9464], ["O", 0.5326, 0.5008, 0.6732], ["Ti", 0.9031, 0.2064, 0.9013], ["Si", 0.8826, 0.272, 0.5086], ["O", 0.5485, 0.0243, 0.7266], ["Ti", 0.4829, 0.9563, 0.9266], ["O", 0.0804, 0.7952, 0.4971], ["N", 0.1713, 0.7321, 0.8838], ["O", 0.2908, 0.1983, 0.9096], ["O", 0.0467, 0.1593, 0.8818], ["O", 0.6788, 0.856, 0.787], ["O", 0.2692, 0.4411, 0.7869], ["O", 0.7643, 0.1626, 0.6267], ["O", 0.8668, 0.9882, 0.7867], ["N", 0.9139, 0.6294, 0.6956], ["N", 0.081, 0.8901, 0.5745], ["O", 0.8992, 0.2058, 0.7442], ["O", 0.9182, 0.374, 0.8859], ["Ti", 0.2576, 0.8468, 0.9215], ["O", 0.3927, 0.8712, 0.8907], ["Ti", 0.8773, 0.8626, 0.7566], ["Si", 0.1435, 0.8225, 0.7625], ["Si", 0.4673, 0.0087, 0.6874], ["O", 0.6522, 0.3817, 0.8315], ["O", 0.4006, 0.9034, 0.4637], ["Si", 0.3073, 0.1112, 0.5774], ["O", 0.3239, 0.3583, 0.5425], ["O", 0.6525, 0.3766, 0.6188], ["O", 0.4222, 0.2565, 0.7798], ["O", 0.6315, 0.063, 0.8091], ["N", 0.5145, 0.3177, 0.9087], ["N", 0.3523, 0.6324, 0.8387], ["Si", 0.867, 0.6614, 0.8247], ["Ti", 0.8066, 0.4098, 0.8478], ["O", 0.2527, 0.8999, 0.5254], ["O", 0.1122, 0.8575, 0.8062], ["O", 0.2922, 0.997, 0.6037], ["N", 0.7259, 0.9138, 0.6037], ["Ti", 0.2068, 0.6119, 0.936], ["O", 0.5636, 0.0543, 0.8934], ["Ti", 0.468, 0.6625, 0.5074], ["N", 0.9599, 0.7096, 0.8605], ["O", 0.2247, 0.7106, 0.756], ["Si", 0.112, 0.9005, 0.527], ["O", 0.8512, 0.9747, 0.5371], ["O", 0.2324, 0.9127, 0.7397], ["Ti", 0.266, 0.2585, 0.7938], ["O", 0.805, 0.1659, 0.4885], ["O", 0.0117, 0.313, 0.9446], ["Ti", 0.3724, 0.7932, 0.734], ["O", 0.669, 0.8862, 0.5211], ["O", 0.0203, 0.5785, 0.7687], ["Ti", 0.088, 0.8544, 0.8608], ["Ti", 0.1751, 0.5548, 0.7718], ["Si", 0.0263, 0.2082, 0.7263], ["O", 0.0396, 0.3108, 0.6919], ["Ti", 0.1994, 0.8699, 0.6054], ["Si", 0.7649, 0.8802, 0.5557], ["Si", 0.6702, 0.5982, 0.9152], ["O", 0.3121, 0.6755, 0.4879], ["N", 0.1515, 0.2519, 0.75], ["O", 0.3875, 0.3944, 0.4645], ["N", 0.1477, 0.486, 0.7203], ["O", 0.1898, 0.1357, 0.5528], ["N", 0.5793, 0.1158, 0.9692], ["O", 0.3439, 0.9485, 0.9578], ["Ti", 0.7523, 0.0087, 0.4959], ["O", 0.5392, 0.7927, 0.8436], ["N", 0.1601, 0.9542, 0.8973], ["Ti", 0.3577, 0.3358, 0.9237], ["O", 0.8504, 0.3109, 0.8095], ["O", 0.4876, 0.2832, 0.6631], ["O", 0.0719, 0.0144, 0.5001], ["Si", 0.4266, 0.3848, 0.5118], ["O", 0.5158, 0.2797, 0.5145], ["Si", 0.6675, 0.7976, 0.8324], ["Ti", 0.66, 0.0535, 0.6145], ["Si", 0.5338, 0.5569, 0.7176], ["Ti", 0.4354, 0.7061, 0.8755], ["Ti", 0.7246, 0.2656, 0.5897], ["Ti", 0.5576, 0.4369, 0.8739], ["Ti", 0.0215, 0.9926, 0.9288], ["Si", 0.5332, 0.3985, 0.6414], ["O", 0.1357, 0.8702, 0.6584], ["O", 0.3651, 0.1035, 0.6824], ["O", 0.1365, 0.5554, 0.8326], ["O", 0.8597, 0.4176, 0.7392], ["O", 0.4653, 0.7913, 0.5375], ["O", 0.1935, 0.1853, 0.4755], ["Si", 0.1187, 0.1473, 0.5122], ["O", 0.1064, 0.0665, 0.9724], ["Ti", 0.1792, 0.5984, 0.6008]]}, "structure_after_r2scan": {"lattice_angstrom": [[11.81, 0.0, 0.0], [0.0, 11.81, 0.0], [0.0, 0.0, 33.642]], "sites_fractional": [["In", 0.9723, 0.9612, 0.4414], ["In", 0.2559, 0.2788, 0.4366], ["In", 0.9638, 0.4755, 0.4425], ["In", 0.2902, 0.7699, 0.4362], ["In", 0.4978, 0.0135, 0.4353], ["In", 0.7759, 0.2585, 0.4342], ["In", 0.5065, 0.5104, 0.4365], ["In", 0.7099, 0.7576, 0.4458], ["P", 0.1138, 0.3828, 0.3949], ["P", 0.3703, 0.1378, 0.3953], ["P", 0.1281, 0.8703, 0.3992], ["P", 0.376, 0.6224, 0.391], ["P", 0.6257, 0.3713, 0.3971], ["P", 0.887, 0.1177, 0.3939], ["P", 0.6152, 0.8822, 0.3929], ["P", 0.8575, 0.6296, 0.4028], ["In", 0.003, 0.2495, 0.3503], ["In", 0.2471, 0.0005, 0.3521], ["In", 0.9948, 0.7424, 0.3543], ["In", 0.2435, 0.498, 0.3502], ["In", 0.5014, 0.2514, 0.3501], ["In", 0.7516, 0.0011, 0.351], ["In", 0.5, 0.7511, 0.349], ["In", 0.7513, 0.5032, 0.3525], ["P", 0.125, 0.125, 0.3072], ["P", 0.375, 0.375, 0.3072], ["P", 0.125, 0.625, 0.3072], ["P", 0.375, 0.875, 0.3072], ["P", 0.625, 0.125, 0.3072], ["P", 0.875, 0.375, 0.3072], ["P", 0.625, 0.625, 0.3072], ["P", 0.875, 0.875, 0.3072], ["In", 0.0, 0.0, 0.2633], ["In", 0.25, 0.25, 0.2633], ["In", 0.0, 0.5, 0.2633], ["In", 0.25, 0.75, 0.2633], ["In", 0.5, 0.0, 0.2633], ["In", 0.75, 0.25, 0.2633], ["In", 0.5, 0.5, 0.2633], ["In", 0.75, 0.75, 0.2633], ["P", 0.125, 0.375, 0.2194], ["P", 0.375, 0.125, 0.2194], ["P", 0.125, 0.875, 0.2194], ["P", 0.375, 0.625, 0.2194], ["P", 0.625, 0.375, 0.2194], ["P", 0.875, 0.125, 0.2194], ["P", 0.625, 0.875, 0.2194], ["P", 0.875, 0.625, 0.2194], ["In", 0.0, 0.25, 0.1755], ["In", 0.25, 0.0, 0.1755], ["In", 0.0, 0.75, 0.1755], ["In", 0.25, 0.5, 0.1755], ["In", 0.5, 0.25, 0.1755], ["In", 0.75, 0.0, 0.1755], ["In", 0.5, 0.75, 0.1755], ["In", 0.75, 0.5, 0.1755], ["P", 0.125, 0.125, 0.1316], ["P", 0.375, 0.375, 0.1316], ["P", 0.125, 0.625, 0.1316], ["P", 0.375, 0.875, 0.1316], ["P", 0.625, 0.125, 0.1316], ["P", 0.875, 0.375, 0.1316], ["P", 0.625, 0.625, 0.1316], ["P", 0.875, 0.875, 0.1316], ["In", 0.9964, 0.001, 0.0878], ["In", 0.2573, 0.2387, 0.0907], ["In", 0.9987, 0.5001, 0.0867], ["In", 0.251, 0.7499, 0.0862], ["In", 0.5099, 0.9865, 0.0843], ["In", 0.7518, 0.2496, 0.088], ["In", 0.5055, 0.5009, 0.0876], ["In", 0.7446, 0.7612, 0.0835], ["P", 0.115, 0.3476, 0.0508], ["P", 0.3723, 0.1141, 0.0453], ["P", 0.1171, 0.8718, 0.0452], ["P", 0.3815, 0.6231, 0.0414], ["P", 0.6284, 0.3747, 0.0442], ["P", 0.8702, 0.1236, 0.0425], ["P", 0.621, 0.8691, 0.0329], ["P", 0.8794, 0.6325, 0.0419], ["In", 0.0172, 0.2182, 0.9987], ["In", 0.2292, 0.0077, 0.0022], ["In", 0.9945, 0.7601, 0.9947], ["In", 0.2724, 0.4514, 0.0177], ["In", 0.4948, 0.248, 0.0036], ["In", 0.7257, 0.0388, 0.9934], ["In", 0.4715, 0.6883, 0.975], ["In", 0.7493, 0.5056, 0.0018], ["Ti", 0.9875, 0.7164, 0.6721], ["O", 0.0169, 0.0651, 0.7077], ["O", 0.8554, 0.7093, 0.785], ["O", 0.7381, 0.6884, 0.9145], ["Si", 0.9513, 0.419, 0.9279], ["N", 0.8087, 0.9118, 0.4578], ["O", 0.7021, 0.6616, 0.8343], ["O", 0.695, 0.6787, 0.6419], ["Ti", 0.0945, 0.9356, 0.703], ["O", 0.5289, 0.8233, 0.941], ["O", 0.811, 0.293, 0.5534], ["O", 0.4148, 0.8469, 0.7731], ["O", 0.2719, 0.4559, 0.9038], ["Si", 0.3392, 0.2105, 0.6615], ["O", 0.5256, 0.0079, 0.6497], ["Ti", 0.5401, 0.9452, 0.7765], ["Ti", 0.3906, 0.9114, 0.5208], ["O", 0.8844, 0.7872, 0.6421], ["N", 0.0077, 0.8163, 0.7284], ["O", 0.2441, 0.2883, 0.6834], ["O", 0.1452, 0.73, 0.9634], ["Si", 0.7681, 0.7687, 0.6166], ["O", 0.4887, 0.4487, 0.7536], ["O", 0.386, 0.8672, 0.6917], ["N", 0.3095, 0.213, 0.6104], ["O", 0.0652, 0.6216, 0.6406], ["O", 0.2188, 0.11, 0.8244], ["O", 0.9277, 0.9173, 0.8763], ["N", 0.3573, 0.3401, 0.9801], ["Ti", 0.8431, 0.7976, 0.9017], ["N", 0.0383, 0.5238, 0.9102], ["O", 0.216, 0.4386, 0.6074], ["Ti", 0.9509, 0.48, 0.7249], ["O", 0.1802, 0.3024, 0.8468], ["O", 0.8563, 0.4706, 0.9566], ["N", 0.4014, 0.0653, 0.5443], ["Ti", 0.5833, 0.1827, 0.9158], ["O", 0.0989, 0.5591, 0.4677], ["O", 0.6187, 0.5772, 0.9656], ["O", 0.6372, 0.596, 0.7247], ["O", 0.4677, 0.4994, 0.5233], ["O", 0.9968, 0.2121, 0.5215], ["N", 0.6156, 0.1341, 0.5706], ["N", 0.5649, 0.6585, 0.4691], ["Si", 0.7843, 0.2866, 0.7653], ["Si", 0.5224, 0.1366, 0.5313], ["N", 0.5198, 0.585, 0.8945], ["Ti", 0.2723, 0.4736, 0.8442], ["O", 0.1104, 0.583, 0.5511], ["O", 0.6923, 0.4678, 0.8956], ["O", 0.7226, 0.8685, 0.8601], ["O", 0.647, 0.27, 0.7624], ["O", 0.7152, 0.2366, 0.8926], ["Ti", 0.5148, 0.3316, 0.787], ["O", 0.153, 0.5103, 0.9784], ["Si", 0.1398, 0.3251, 0.712], ["Ti", 0.1497, 0.6451, 0.5045], ["Ti", 0.1669, 0.167, 0.872], ["N", 0.8682, 0.3596, 0.4741], ["O", 0.7974, 0.7404, 0.5693], ["O", 0.574, 0.0681, 0.4911], ["Si", 0.0487, 0.6082, 0.8698], ["Si", 0.3123, 0.3518, 0.5922], ["O", 0.431, 0.408, 0.6067], ["O", 0.8448, 0.5055, 0.8295], ["O", 0.2512, 0.7098, 0.6012], ["O", 0.4139, 0.3943, 0.8355], ["O", 0.8535, 0.0877, 0.9396], ["O", 0.823, 0.0975, 0.8527], ["O", 0.7559, 0.8102, 0.7134], ["Ti", 0.7535, 0.9967, 0.8257], ["O", 0.3303, 0.6704, 0.9318], ["Ti", 0.7405, 0.6662, 0.6943], ["O", 0.4188, 0.6429, 0.7223], ["N", 0.9165, 0.8505, 0.9473], ["O", 0.5128, 0.4836, 0.6751], ["Ti", 0.8659, 0.1839, 0.8977], ["Si", 0.8717, 0.2614, 0.5113], ["O", 0.5237, 0.0081, 0.7278], ["Ti", 0.4397, 0.9296, 0.9211], ["O", 0.0757, 0.7834, 0.496], ["N", 0.14, 0.7156, 0.8848], ["O", 0.2639, 0.1881, 0.913], ["O", 0.0191, 0.1311, 0.8892], ["O", 0.6521, 0.8382, 0.7878], ["O", 0.2385, 0.4215, 0.7883], ["O", 0.7488, 0.1412, 0.6291], ["O", 0.8459, 0.9603, 0.7831], ["N", 0.8911, 0.6085, 0.6961], ["N", 0.0692, 0.8695, 0.5739], ["O", 0.87, 0.1861, 0.7479], ["O", 0.8956, 0.3497, 0.8886], ["Ti", 0.221, 0.8144, 0.9235], ["O", 0.3489, 0.8483, 0.8875], ["Ti", 0.8514, 0.8325, 0.7548], ["Si", 0.1186, 0.8018, 0.7628], ["Si", 0.4449, 0.9921, 0.688], ["O", 0.6188, 0.3799, 0.8305], ["O", 0.3936, 0.8963, 0.4654], ["Si", 0.2932, 0.0974, 0.5786], ["O", 0.3115, 0.3479, 0.5434], ["O", 0.6369, 0.3541, 0.6235], ["O", 0.3897, 0.2387, 0.7809], ["O", 0.6072, 0.0439, 0.81], ["N", 0.4895, 0.3137, 0.9097], ["N", 0.3301, 0.6121, 0.8404], ["Si", 0.8369, 0.6401, 0.8265], ["Ti", 0.7725, 0.3854, 0.8521], ["O", 0.2433, 0.8907, 0.5266], ["O", 0.0869, 0.8389, 0.8063], ["O", 0.2746, 0.9841, 0.6052], ["N", 0.7033, 0.8938, 0.6037], ["Ti", 0.1817, 0.5791, 0.9351], ["O", 0.513, 0.05, 0.899], ["Ti", 0.4617, 0.6541, 0.5096], ["N", 0.9316, 0.6955, 0.8608], ["O", 0.1998, 0.6904, 0.7568], ["Si", 0.1025, 0.8876, 0.5268], ["O", 0.8349, 0.9658, 0.5402], ["O", 0.205, 0.8944, 0.74], ["Ti", 0.2365, 0.243, 0.7959], ["O", 0.7956, 0.1563, 0.4903], ["O", 0.0043, 0.3043, 0.9474], ["Ti", 0.3481, 0.7759, 0.7341], ["O", 0.6595, 0.8725, 0.5195], ["O", 0.9901, 0.5506, 0.7695], ["Ti", 0.0596, 0.8392, 0.8612], ["Ti", 0.145, 0.5346, 0.7714], ["Si", 0.9965, 0.1875, 0.7296], ["O", 0.0088, 0.2896, 0.695], ["Ti", 0.1838, 0.8556, 0.6069], ["Si", 0.7496, 0.8665, 0.5559], ["Si", 0.6487, 0.5844, 0.917], ["O", 0.3067, 0.6673, 0.4894], ["N", 0.1228, 0.232, 0.7525], ["O", 0.3797, 0.3835, 0.4663], ["N", 0.1198, 0.4644, 0.7207], ["O", 0.1778, 0.1229, 0.5533], ["N", 0.6083, 0.152, 0.9689], ["O", 0.3166, 0.9246, 0.9575], ["Ti", 0.7446, 0.9996, 0.4967], ["O", 0.5136, 0.7843, 0.846], ["N", 0.1298, 0.9316, 0.902], ["Ti", 0.3358, 0.3246, 0.9268], ["O", 0.8165, 0.2921, 0.8121], ["O", 0.4632, 0.2692, 0.6665], ["O", 0.0605, 0.0031, 0.5013], ["Si", 0.4166, 0.375, 0.5136], ["O", 0.5057, 0.2699, 0.5181], ["Si", 0.641, 0.7823, 0.8334], ["Ti", 0.6427, 0.0351, 0.6163], ["Si", 0.5121, 0.5407, 0.7191], ["Ti", 0.41, 0.6917, 0.876], ["Ti", 0.7127, 0.2485, 0.5931], ["Ti", 0.5252, 0.4313, 0.8732], ["Ti", 0.9998, 0.9915, 0.9275], ["Si", 0.5149, 0.3802, 0.6437], ["O", 0.1115, 0.8541, 0.6584], ["O", 0.3437, 0.087, 0.6832], ["O", 0.1112, 0.5434, 0.8327], ["O", 0.827, 0.3979, 0.741], ["O", 0.4557, 0.7828, 0.54], ["O", 0.1792, 0.1752, 0.4759], ["Si", 0.1067, 0.1359, 0.5129], ["O", 0.0786, 0.0631, 0.9724], ["Ti", 0.1647, 0.5854, 0.6016]]}, "definitions": "The barrier for holes is the channel's valence edge less the insulator's, and that for electrons is the insulator's conduction edge less the channel's. By our own rule, the glass's valence edge passes over one filled level for every 20 anions, which in oxides usually puts it 0.2 to 0.7 eV under the highest, and with nitrogen can put it further. Its conduction edge passes over up to as many empty levels that are spread over fewer than ten atoms.", "run_times": ["r²SCAN and HSE06 on the channel's crystal in our DFT code (8 atoms): 28 s on 16 vCPUs (AMD EPYC).", "melt, quench and vibrations of the glass with PET-MAD, 6 runs (113 atoms): 1,363 to 2,914 s each on 4 vCPUs (AMD EPYC, Intel Xeon).", "r²SCAN relaxation of the glass in our DFT code, 6 runs (113 atoms): 298 to 844 s each on 16 vCPUs (Intel Xeon).", "levels of the glass in our DFT code, once with HSE06 and twice with dielectric-dependent PBE0, 6 runs (113 atoms): 553 to 2,884 s each on 16 vCPUs (AMD EPYC, Intel Xeon).", "melt and quench of the insulator on the channel with PET-MAD, 10 runs (254 atoms): 646 to 1,513 s each on 16 vCPUs (AMD EPYC, Intel Xeon).", "r²SCAN relaxation of the stack in our DFT code, 10 runs (254 atoms): 183 to 639 s each on 16 vCPUs (AMD EPYC, Intel Xeon)."]}